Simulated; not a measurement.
{"material": "amorphous Zr₅₁Si₄₉ oxynitride with 33% N", "nominal_atomic_percent": {"N": 20.85, "O": 42.34, "Si": 18.04, "Zr": 18.77}, "how_its_cells_were_made": "The learned potential PET-MAD-S 1.6 cooled 6 melts of about 98 atoms (starting temperature 3800 to 4400 K) at 84 to 97 K/ps, with its pressure corrected to DFT's, to 45% of their starting temperature, and then to 300 K in a few ps. VASP, in r²SCAN+rVV10 without spin, then relaxed each glass's atoms and volume at 0 K. Springs kept the hot anions from pairing. So fast a quench leaves more disorder than a real glass has, and the composition may really crystallise or unmix.", "cells": 6, "density": {"method": "The volume that VASP's r²SCAN+rVV10 gave after the learned potential's quench.", "known_error": "It was 4% from the measured density (root mean square) in 45 oxide glasses and dense films.", "g_per_cm3": 4.25}, "thermal_conductivity": {"method": "Calculated by the harmonic theory of Allen and Feldman, in r²SCAN+rVV10 without spin, by our plane-wave PAW DFT code. That relaxed each cell's atoms again at its volume, to 0.003 eV/Å, and found its force constants by perturbation theory, at 500 eV and Γ. They were interpolated to 4×4×4 wavevectors, with the long-ranged forces of the Born charges. A mode's diffusivity sums its couplings to the others by the heat flux, and we gave that sum's delta function a Gaussian's standard deviation of 1.3 to 1.4 meV, which is four spacings of the lower half of the modes. The modes have Bose–Einstein statistics, and the structure is frozen at every temperature. Anharmonicity, the long free paths of sound waves, any electrons' heat and a film's interfaces are left out.", "known_error": "It usually reads low, and it failed its check on films. For about 55 bulk oxide glasses at room temperature, it gave a median 0.8 of the measured value, and 0.65 to 1.1 for eight in ten. About a quarter of those were measured as diffusivities, which we multiplied by our own heat capacities. For 19 oxide and nitride films the median was 0.8 too, but that range was 0.5 to 1.6, and it predicted the changes between one laboratory's films no better than assuming none. In–Zn and In–Ga–Zn oxides read 0.45 to 0.75, and no oxide of Hf or Zr could be checked. Other temperatures are nearly unchecked, and the cold values can be much lower still, as Si₃N₄'s was at 100 K.", "numerical_tests": "In tests on three to fourteen oxide cells each, other k-points, a higher cutoff or HSE06 moved the value at 300 K by under 2%. Twice the atoms moved Al₂O₃'s by 2%, and SiO₂'s by −1 ± 8%. VASP's force constants, with our own sum, agreed within 3% in two cells.", "at_300_k_w_per_m_k": 0.877, "its_standard_error_over_the_cells": 0.02, "by_cell_at_300_k_w_per_m_k": {"1": 0.89, "2": 0.826, "3": 0.926, "4": 0.869, "5": 0.935, "6": 0.818}, "thermal_diffusivity_at_300_k_mm2_per_s": 0.397, "by_temperature_w_per_m_k": {"100 K": 0.414, "150 K": 0.588, "200 K": 0.715, "250 K": 0.808, "300 K": 0.877, "400 K": 0.969, "500 K": 1.02, "600 K": 1.06}}, "minimum_thermal_conductivity": {"method": "Cahill and Pohl's formula, for comparison, with the speeds of sound from Voigt's averages of VASP's r²SCAN+rVV10 elastic constants. For those a learned potential proposed how the ions follow a strain.", "known_error": "For about 75 oxides and nitrides, the value at 300 K was a median 1.0 times the measured one, and 0.7 to 1.6 for eight in ten. Such cells' Young's moduli average about a fifth under the measured ones, so the speeds are probably a tenth low.", "longitudinal_and_transverse_speeds_km_per_s": [6.54, 3.49], "at_300_k_w_per_m_k": 1.2, "at_high_temperature_w_per_m_k": 1.4}, "thermodynamics": {"method": "Our harmonic sums over the same r²SCAN+rVV10 modes of our DFT code, at constant volume.", "known_error": "They weren't checked against measurements. They leave out anharmonicity, expansion, the glass transition and the configurational entropy.", "heat_capacity_j_per_g_k": {"100 K": 0.185, "150 K": 0.296, "200 K": 0.388, "250 K": 0.462, "300 K": 0.52, "400 K": 0.602, "500 K": 0.654, "600 K": 0.687}, "vibrational_entropy_at_300_k_j_per_k_and_mole_of_atoms": 15.6, "zero_point_energy_mev_per_atom": 87.5}, "vibrations": {"method": "Our sums over the same harmonic r²SCAN+rVV10 modes and Allen–Feldman diffusivities of our DFT code, with the cells pooled. A participation ratio is 1 where all atoms share a mode's energy equally.", "known_error": "They weren't checked against measurements. In four cells of various glasses, VASP's wavenumbers agreed within about 5 cm⁻¹ (root mean square). So small a cell describes the lowest band poorly, and overstates a localised mode's participation ratio.", "columns": ["per cent of the modes", "their mean diffusivity in mm²/s", "per cent of the conductivity at 300 K", "their mean participation ratio at Γ", "per cent of the infrared intensity at Γ, by the Born charges of every cell"], "by_wavenumber_per_cm": {"0 to 100": [4.9, 0.834, 15.4, 0.24, 0.7], "100 to 200": [14.6, 0.521, 27.6, 0.32, 3.1], "200 to 300": [15.0, 0.403, 20.5, 0.41, 7.9], "300 to 400": [13.7, 0.322, 13.3, 0.43, 9.8], "400 to 500": [12.3, 0.299, 9.6, 0.38, 13.8], "500 to 600": [10.2, 0.284, 6.4, 0.33, 15.0], "600 to 700": [6.6, 0.271, 3.2, 0.25, 6.8], "700 to 800": [5.2, 0.17, 1.3, 0.18, 8.3], "800 to 900": [6.3, 0.181, 1.3, 0.16, 12.3], "900 to 1000": [5.7, 0.19, 0.9, 0.14, 11.0], "1000 to 1100": [3.8, 0.212, 0.5, 0.11, 8.3], "1100 to 1200": [1.7, 0.152, 0.1, 0.05, 3.0]}}, "dielectric_response": {"method": "Perturbation theory in r²SCAN+rVV10 by our DFT code, on a shifted 2×2×2 mesh, with the ions' part from the harmonic modes at Γ. One soft mode can dominate that part in a cell, so these are medians over every cell.", "known_error": "These weren't themselves checked against measurements. In 356 oxide cells both constants were a median 2% above those of a method in VASP, whose static constant erred by about 25% against measured oxides. That one was 1.6 to 1.8 times too high for five of nine films with much La or Zr, and only 0.4 to 0.6 of the four highest measured constants, those of Nb₂O₅, SrTa₂O₆, LaLuO₃ and a bismuth borate.", "electronic_dielectric_constant": 4.4, "static_dielectric_constant": 16.2, "mean_born_charges_e": {"N": -2.72, "O": -2.27, "Si": 3.5, "Zr": 4.78}}, "run_times": ["r²SCAN+rVV10 relaxation, perturbation theory with a field and Allen–Feldman sums in our DFT code, 6 runs (95 to 103 atoms): 424 to 557 s each on 16 vCPUs (AMD EPYC)."]}